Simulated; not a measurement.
{"formula": "Sc2CrGaC", "space_group": "P4/mmm", "property": "plasma frequency and Fermi velocity", "method": {"name": "r²SCAN", "program": "The DFT code and BoltzTraP2 26.3.1", "known_error": "In our tests on 28 metals, its plasma frequencies missed the measured ones by 13% in the median and were mostly too high, most of all in the magnets Fe and FeSn, at 1.7 and 2.6 times the measured."}, "notes": ["BoltzTraP2 interpolated the bands from 324 irreducible k-points. The sums over the Fermi surface are at 300 K, without spin–orbit coupling. The plasma frequency is Drude's, unscreened. All electrons are taken to have one mean free path λ, which isn't calculated. Correlations that make electrons heavier are left out.", "These are the figures of the magnetic order that is given, and can change much with that order.", "The remaining notes are on the crystal's structure and ground state.", "r²SCAN puts the magnetic metals Cr, Fe and Co too low in energy beside many of their compounds, so one that has been made can seem unstable, most of all where that element is among its competing phases.", "r²SCAN can give a metal moments that are too large, or that the real one lacks, and can choose the wrong order."], "structure": {"cell": {"a": 4.458, "c": 4.021}, "sites": [["Sc", "2e", 0, 0.5, 0.5], ["Cr", "1a", 0, 0, 0], ["Ga", "1c", 0.5, 0.5, 0], ["C", "1b", 0, 0, 0.5]], "relaxed_in": "r²SCAN", "starting_structure": "a calculated one from the Alexandria database"}, "values": {"plasma_frequency_eV": 3.32, "rms_fermi_velocity_1e5_m_per_s": 3.91, "resistivity_times_mean_free_path_1e-16_ohm_m2": 18.6, "lowest_plasma_frequency_eV": 3.0, "highest_plasma_frequency_eV": 3.47, "resistivity_times_mean_free_path_along_best_axis_1e-16_ohm_m2": 18.1, "resistivity_times_mean_free_path_along_worst_axis_1e-16_ohm_m2": 19.7}, "ground_state": {"method": "r²SCAN", "program": "dft", "energy_above_hull_meV_per_atom": 45, "magnetic_order": "antiferromagnetic"}, "notes_on_the_results": {"notes": ["The plasma frequency is 3.47 eV in the ab plane and 3.00 along c, with a root mean square of 3.32. On their own k-mesh, these sums have 0.44 states per eV and atom at the Fermi level.", "The resistivity times λ is 18.1 × 10⁻¹⁶ Ω m² in the ab plane and 19.7 along c, with a harmonic mean of 18.6."]}, "run_times": {"this_property": ["r²SCAN single point with band energies, 5 runs (10 atoms, 512 k-points, spin-polarised): from 11 s (bands at 60 k-points) to 26 s (bands at 320 k-points) on 16 vCPUs (AMD EPYC), summing to 1.7 min.", "BoltzTraP2, band interpolation and Boltzmann transport, 3 runs (10 atoms, 8 bands): from 3 s (60 irreducible k-points) to 3 s (324 irreducible k-points) on 4 vCPUs (AMD EPYC), summing to 9 s.", "Together these used 27 vCPU-minutes."]}}